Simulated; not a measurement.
{"formula": "Ce2TeBr2", "space_group": "R-3m", "property": "a calculation that gave no result", "of": {"calculation": "relaxation and ground state"}, "method": {"name": "r²SCAN+rVV10", "program": "dft"}, "structure": {"cell": {"a": 4.354, "c": 34.047}, "sites": [["Ce", "6c", 0, 0, 0.3879], ["Te", "3a", 0, 0, 0], ["Br", "6c", 0, 0, 0.2262]], "relaxed_in": null, "starting_structure": "a calculated one, made by putting other elements into a structure from the Materials Project or the Crystallography Open Database and relaxing it with the learned potential PET-OMat"}, "notes_on_the_results": {"notes": ["The electrons settled in another state when the bands were calculated."]}, "run_times": {"relaxation_and_ground_state": ["r²SCAN+rVV10 single point, 13 runs (5 atoms, spin-polarised): from 38 s (392 k-points, light settings) to 5.0 min (121 k-points, light settings) on 4 vCPUs, summing to 33 min.", "r²SCAN+rVV10 single point, 10 runs (10 atoms, spin-polarised): from 20 s (169 k-points, light settings) to 4.1 min (196 k-points, light settings) on 16 vCPUs, summing to 13 min.", "r²SCAN+rVV10 relaxation, 7 runs (spin-polarised): from 1.8 min (10 atoms, 361 k-points, 5 steps) to 13 min (5 atoms, 576 k-points, 13 steps) on 16 vCPUs, summing to 33 min.", "r²SCAN+rVV10 relaxation, 2 runs (5 atoms, 100 k-points, spin-polarised): 2.3 min (2 steps) and 3.0 min (6 steps) on 4 vCPUs (Intel Xeon).", "r²SCAN+rVV10 relaxation (10 atoms, 361 k-points, spin-polarised, 5 steps): 5.6 min on 32 vCPUs (Intel Xeon).", "r²SCAN+rVV10 single point (5 atoms, 338 k-points, light settings): 10 s on 4 vCPUs (Intel Xeon).", "r²SCAN+rVV10 relaxation, with its SCF unconverged (5 atoms, 243 k-points, spin-polarised): 2.3 min on 16 vCPUs (Intel Xeon).", "r²SCAN+rVV10 single point with band energies, 5 runs (5 atoms, 675 k-points, bands at 156 k-points, spin-polarised): 28 to 78 s each on 16 vCPUs, summing to 4.9 min.", "Together these used 20 vCPU-hours."]}}